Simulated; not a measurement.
{"formula": "Rb2KVI6", "space_group": "R-3", "property": "electric field gradients and quadrupole couplings", "method": {"name": "r²SCAN+U+rVV10 (U = 1 eV on V)", "program": "dft", "known_error": "In our tests on 74 crystals, none a known magnet or with a U, 83 quadrupole couplings lay typically 10% from the measured ones, but small ones can be far off, and in four salts with nearly degenerate d orbitals Fe's Mössbauer splittings were mostly 1.6 to 3 times too large."}, "notes": ["The gradients are for atoms at rest. Vzz is the tensor's principal value of largest size. A coupling is the size of eQVzz/h, for the isotope's tabulated quadrupole moment Q (Stone, IAEA, INDC(NDS)-0833, 2021).", "Spin–orbit coupling is left out, which can move the gradients at and beside I. In our tests it moved some heavy elements' by next to nothing, and Bi's in Bi₂Se₃ by over half.", "The gradients are those of the magnetic state, whose order, uneven filling of the orbitals or slight distortion can give a site a gradient or an asymmetry that the structure's symmetry forbids. Where it makes a site's atoms differ, the largest is given. An NQR line leaves out the hyperfine field of that order, which would split it.", "The remaining notes are on the crystal's structure and ground state.", "In our tests on five chlorides and bromides, the gap in r²SCAN with a U was up to 1.5 eV too narrow.", "With spin–orbit coupling a gap in r²SCAN+U+rVV10 is usually too narrow, so it needn't be nearer the real one than the gap without.", "r²SCAN+U+rVV10 can choose the wrong magnetic order, or give one to a crystal that really has none."], "caution": "The crystal's structure or ground state is in some doubt; see the notes after the results.", "values": {"sites": {"Rb": {"Vzz_1e21_V_per_m2": 1.97, "asymmetry": 0.0, "isotope": "87Rb", "quadrupole_coupling_size_MHz": 6.37, "highest_NQR_line_MHz": 3.19}, "K": {"Vzz_1e21_V_per_m2": 0.74, "asymmetry": 0.0, "isotope": "39K", "quadrupole_coupling_size_MHz": 1.07, "highest_NQR_line_MHz": 0.536}, "V": {"Vzz_1e21_V_per_m2": 6.92, "asymmetry": 0.0, "isotope": "51V", "quadrupole_coupling_size_MHz": 8.7, "highest_NQR_line_MHz": 1.87}, "I": {"Vzz_1e21_V_per_m2": 30.6, "asymmetry": 0.26, "Vzz_axis": "towards a neighbouring V", "isotope": "127I", "quadrupole_coupling_size_MHz": 509, "highest_NQR_line_MHz": 151}}}, "structure": {"cell": {"a": 8.726, "c": 19.224}, "sites": [["Rb", "6c", 0, 0, 0.2556], ["K", "3a", 0, 0, 0], ["V", "3b", 0, 0, 0.5], ["I", "18f", 0.0452, 0.4385, 0.2489]], "relaxed_in": "r²SCAN+U+rVV10 (U = 1 eV on V)", "starting_structure": "a calculated one from the Alexandria database"}, "ground_state": {"method": "r²SCAN+U+rVV10", "program": "dft", "energy_above_hull_meV_per_atom": 42, "magnetic_order": "ferromagnetic", "kind_of_order_is_decided_in_this_method": false}, "notes_on_the_results": {"notes": ["By Löwdin's projections, I's p orbital along the axis of Vzz holds 1.71 electrons, and the two across it 1.93 each on average. These counts move charge from anions to cations, so they compare only between sites with like neighbours, and to about 0.03 electron. In our tests such counts followed large changes of a gradient, but not always those of about 10%.", "The remaining notes are on the crystal's structure and ground state.", "The magnetic order is undecided, since the lowest states are too close to rank with confidence. The spins lie 8.2 Å or more apart and hardly couple, so they would be paramagnetic at all but the lowest temperatures.", "The gap depends on the order: in r²SCAN+U+rVV10 and on the same k-points, another state, with opposed spins and no net moment, has a gap that is 0.05 eV wider.", "The electrons with a U may settle in several states, and this is the lowest that a search found in this cell."]}, "run_times": {"this_property": ["r²SCAN+U+rVV10 single point with electric field gradients (10 atoms, 256 k-points, spin-polarised): 62 s on 16 vCPUs (Intel Xeon).", "r²SCAN+U+rVV10 single point (10 atoms, 256 k-points, spin-polarised): 49 s on 16 vCPUs (Intel Xeon).", "Together these used 30 vCPU-minutes."]}}